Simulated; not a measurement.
{"formula": "BaCo4Sb2O12", "space_group": "I4/m", "property": "Bader charges", "method": {"name": "r²SCAN+U (U = 2.3 eV on Co), with Bader's analysis of the density", "program": "our DFT code", "known_error": "In our tests on over 100 crystals, our DFT code's and VASP's mean charges of an element differed by 0.01 e in the median, and by about 0.3 e at most, in perchlorates, where our DFT code's match a calculation with all the electrons."}, "notes": ["A Bader charge is not an oxidation state: in a salt it's usually smaller, and in an alloy it also counts how the atoms share the space.", "Our own script averages the atoms' charges, and gives any maximum of the density on a bond between two like atoms of a non-metal or metalloid to those atoms.", "The values leave out spin–orbit coupling.", "The remaining notes are on the crystal's structure and ground state.", "In a compound of low-spin Fe, Co or Ni without moments, the gap in r²SCAN+U can be too wide as well as too narrow."], "structure": {"cell": {"a": 9.834, "c": 8.823}, "sites": [["Ba", "4e", 0, 0, 0.2115], ["Co", "16i", 0.1522, 0.3292, 0.1662], ["Sb", "8h", 0.1601, 0.6463, 0], ["O", "8h", 0.1486, 0.1983, 0], ["O", "8h", 0.1594, 0.4492, 0], ["O", "16i", 0.0402, 0.6708, 0.1741], ["O", "16i", 0.1554, 0.2006, 0.332]], "relaxed_in": "r²SCAN+U (U = 2.3 eV on Co)", "starting_structure": "a guess, made by putting other elements into another crystal's structure, and relaxing or resizing it with learned potentials"}, "values": {"mean_charges_e": {"Ba": 1.69, "Co": 1.54, "Sb": 3.04, "O": -1.16}, "mean_basin_volumes_Å3": {"Ba": 24.4, "Co": 7.2, "Sb": 9.0, "O": 11.7}}, "ground_state": {"method": "r²SCAN+U", "program": "our DFT code", "energy_above_hull_meV_per_atom": 7, "magnetic_order": "none"}, "run_times": {"this_property": ["Our DFT code, r²SCAN+U single point with Bader charges (38 atoms, 96 k-points): 38 s on 16 vCPUs (AMD EPYC)."]}}